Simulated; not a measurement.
{"formula": "Sc4NiPd2Zn", "space_group": "R-3m", "property": "optical response and colour of a metal", "method": {"name": "r²SCAN", "program": "dft", "known_error": "In our tests on 21 metals, its reflectance near 633 nm missed the measured one by 4 percentage points in the median, but by 19 to 28 in copper, TiN and AuAl₂, and in an earlier test by 38 in VN."}, "notes": ["The spectrum is that of independent particles, without local fields or spin–orbit coupling. The free electrons' damping isn't calculated, but taken as 0.1 eV. The transitions between bands are smeared by 0.1 eV, and their lifetimes, which would smooth peaks and dips, are left out.", "A reflectance is a flat surface's at normal incidence, and the colour is that of its mirror reflection in daylight. They and ε are means over polarisations. The film is free-standing and has that mean ε, and the sunlight is AM1.5G. The sphere is far smaller than the wavelength, and a value for a range is a mean over photon energy.", "The lowest plasmon is taken as the first energy at which ε₁ rises through zero with an ε₂ under 2, or under 5 if that zero is sharp. The strongest peak of energy loss can lie far higher. Over 8 eV ε₁ often grazes zero, so the plasmon can be many eV wide, and another zero could have counted. Its energy hasn't been tested against measurement."], "values": {"unscreened_plasma_energy_of_free_electrons_eV": 5.2, "least_unscreened_plasma_energy_over_polarisations_eV": 5.01, "polarisation_of_plasmon_and_onset": "none, as they are those of the mean ε", "lowest_plasmon_eV": 12.51, "interband_onset_eV": null, "reflectance_percent": {"450 nm": 32, "550 nm": 37, "633 nm": 47, "650 nm": 49}, "permittivity_at_633_nm": {"ε1": -2.8, "ε2": 7.6}, "interband_ε2": {"0.5 eV": 53, "0.75 eV": 22, "1 eV": 13, "1.25 eV": 8.7, "1.5 eV": 6.6, "2 eV": 7.2, "3 eV": 7.5, "5 eV": 9.1}, "plasmonic_quality_−ε1/ε2_at_633_nm": 0.37, "colour_CIELAB": {"L*": 68, "a*": 7, "b*": 9, "C*": 11}, "sunlight_absorbed_by_an_opaque_piece_percent": 40, "daylight_through_a_10_nm_film_percent": 51, "width_of_hyperbolic_range_eV": 0.0, "absorption_of_a_small_sphere_in_water_um2_per_um3": {"400 to 700 nm": 26, "700 to 1350 nm": 8.7}, "mean_interband_ε2_from_800_to_2500_nm": 17}, "structure": {"cell": {"a": 4.627, "c": 22.635}, "sites": [["Sc", "6c", 0, 0, 0.1207], ["Sc", "6c", 0, 0, 0.3713], ["Ni", "3a", 0, 0, 0], ["Pd", "6c", 0, 0, 0.2477], ["Zn", "3b", 0, 0, 0.5]], "relaxed_in": "r²SCAN", "starting_structure": "a calculated one from the Alexandria database"}, "ground_state": {"method": "r²SCAN", "program": "dft", "energy_above_hull_meV_per_atom": 20, "magnetic_order": "none"}, "notes_on_the_results": {"notes": ["The free electrons' plasma energy is 5.20 eV (5.3 across c and 5.0 along c). The mean ε₁ first rises through zero at 2.31 eV, but with an ε₂ of 6.7 that is too damped to count as a plasmon. The lowest zero that is sharp, or has little loss, is the plasmon at 12.51 eV.", "Up to 8 eV, the mean ε₂ of the transitions between bands has a local peak of 11 at 4.2 eV. It is already over 1 at 0.3 eV, the lowest energy that is looked at, so no onset is given. A clear window, in which it stays under 1 just above the plasmon, is looked for only where the plasmon lies under 5 eV.", "Between 0.5 and 5 eV, a small sphere of it in water absorbs with its most prominent peak at 2.19 eV, where its cross-section for each volume is 29 μm² per μm³ and ε is −0.77 + 6.6i for the polarisation that absorbs most. By 5 eV that cross-section has risen further, to 53. The sphere's plasmon needs ε₁ near −3.5 and a small ε₂.", "From 4.40 eV to 4.60 eV, ε₁ is negative for one polarisation and positive for another, and that is the widest of several such stretches. But to count as hyperbolic it has to be larger in size than ε₂ in both, and no such range is 0.05 eV wide. Within that stretch it comes nearest at 4.56 eV, where ε is 0.10 + 10i across c and −0.20 + 10i along c."]}, "run_times": {"this_property": ["r²SCAN single point with independent-particle optics (8 atoms, 500 k-points, 133 bands, k·p interpolation between the k-points): 70 s on 4 vCPUs (AMD EPYC)."]}}